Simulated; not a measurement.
{"formula": "Bi2PdO4", "space_group": "Pbca", "property": "orbital make-up of the electronic states", "method": {"name": "r²SCAN, with Löwdin's projections of the states", "program": "our DFT code", "known_error": "In our tests on 61 crystals, our DFT code and VASP agreed within 0.05 eV on a centre and 1 point on a share nine times in ten, but another choice of orbitals often changes a share by 10 to 60% of itself, and typically moves a centre by 0.1 eV, or by 0.3 for an early metal's d and 0.7 for a metal's p."}, "notes": ["Our DFT code projects the states on free atoms' orbitals, made orthogonal by Löwdin's method, and our own script averages over energy, so counts and shares are approximate.", "A shell's centre is the mean energy of the middle 80% of its filled states, over all its element's atoms, and its marks are the means around their 10% and 90% points. Its count includes its share of the bonds, so a formally empty shell has one too.", "What a shell has below the lowest energy that is counted, as in the 2s bands of N, O and F, is left out, so its count can be short.", "Energies are from the valence-band top, and states are counted down to −12 eV, or −17 for Bi 6s. A shell may have gaps between its marks, so its centre is a mean and needn't be a level. Weight in a distant band can pull a mark far out, and the centre too.", "The shares of the highest filled and the lowest empty state are means over any states that are degenerate with them. Those within 0.3 eV can differ, since a flatter band nearby can outweigh that state.", "The rest of the states lies in shells that aren't named, such as most elements' outer s, or in no orbital, as between the atoms. Most metals' empty p shells aren't projected on, so their neighbours' counts and shares take in part of that weight.", "These states are calculated without spin–orbit coupling, which would split Bi 6p.", "The remaining notes are on the crystal's structure and ground state.", "In our tests on compounds of Rh, Ir, Pd, Pt or Au with oxygen or a halogen, the gap in r²SCAN was typically 30 to 50% narrower than HSE06's, which may itself be too wide."], "caution": "The crystal's structure or ground state is in some doubt; see the notes after the results.", "structure": {"cell": {"a": 4.969, "b": 5.325, "c": 16.02}, "sites": [["Bi", "8c", 0.0214, 0.067, 0.3467], ["Pd", "4a", 0, 0, 0], ["O", "8c", 0.2254, 0.732, 0.9446], ["O", "8c", 0.1126, 0.0614, 0.7944]], "relaxed_in": "r²SCAN", "starting_structure": "a calculated one from the Open Quantum Materials Database"}, "values": {"filled_shells": {"Bi 6s": {"electrons_per_atom": 1.7, "centre_eV": -9.09, "lower_mark_eV": -10.9, "upper_mark_eV": -2.2}, "Bi 6p": {"electrons_per_atom": 1.5, "centre_eV": -4.21, "lower_mark_eV": -6.0, "upper_mark_eV": -1.6}, "Pd 4d": {"electrons_per_atom": 8.6, "centre_eV": -2.25, "lower_mark_eV": -5.6, "upper_mark_eV": -0.7}, "O 2p": {"electrons_per_atom": 5.0, "centre_eV": -3.58, "lower_mark_eV": -6.5, "upper_mark_eV": -1.3}}, "shares_within_0.3_eV_of_the_valence_band_top_percent": {"Pd 4d": 46, "O 2p": 38, "Bi 6p": 9, "Bi 6s": 4, "the rest": 3}, "shares_within_0.3_eV_of_the_conduction_band_bottom_percent": {"Pd 4d": 52, "O 2p": 31, "Bi 6p": 6, "Bi 6s": 1, "the rest": 10}, "shares_of_the_highest_filled_state_percent": {"Pd 4d": 46, "O 2p": 38, "Bi 6p": 7, "Bi 6s": 4, "the rest": 4}, "shares_of_the_lowest_empty_state_percent": {"Pd 4d": 54, "O 2p": 29, "Bi 6p": 6, "the rest": 11}}, "ground_state": {"method": "r²SCAN", "program": "our DFT code", "energy_above_hull_meV_per_atom": 7, "magnetic_order": "none"}, "notes_on_the_results": {"notes": ["The remaining notes are on the crystal's structure and ground state.", "The crystal's relaxation moved far from the starting structure.", "The crystal lies 7 meV per atom above another structure of this formula, a measured one (COD 1004064) in space group P4/ncc."]}, "run_times": {"this_property": ["Our DFT code, r²SCAN single point with density of states (28 atoms, 75 k-points, 484-point k-mesh for the density of states): 1.9 min on 16 vCPUs (Intel Xeon)."]}}